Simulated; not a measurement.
{"formula": "C10H12N2O5S", "space_group": "P2_1", "property": "spin–orbit splittings at the band edges", "method": {"name": "r²SCAN with spin–orbit coupling", "program": "dft", "known_error": "In our tests on 11 semiconductors with no atom heavier than tellurium, r²SCAN's split-off energies were typically 5% under the measured ones (in Carrier and Wei, arXiv:cond-mat/0403409), while its gaps are usually too narrow, and its spin splittings have had only one test against measurement (Sakano et al., arXiv:1205.3005)."}, "notes": ["The bands, and so the gap, were made self-consistent with spin–orbit coupling, with no atom moved.", "Coordinates of k are in the reciprocal axes of the conventional cell.", "The remaining notes are on the crystal's structure and ground state.", "In a crystal of molecules, the gap in r²SCAN+rVV10 was typically 35 to 45% narrower than by G₀W₀ in our tests."], "structure": {"cell": {"a": 10.346, "b": 5.083, "c": 10.824, "beta": 92.95}, "sites": [["C", "2a", 0.0004, 0, 0.1789], ["C", "2a", 0.0414, 0.1857, 0.6155], ["C", "2a", 0.0619, 0.6284, 0.3119], ["C", "2a", 0.0812, 0.7881, 0.2097], ["C", "2a", 0.1016, 0.5554, 0.7468], ["C", "2a", 0.1214, 0.3998, 0.6438], ["C", "2a", 0.3501, 0.9515, 0.4178], ["C", "2a", 0.3857, 0.1847, 0.7783], ["C", "2a", 0.4003, 0.8155, 0.304], ["C", "2a", 0.4537, 0.3737, 0.6973], ["H", "2a", 0.0175, 0.1199, 0.0987], ["H", "2a", 0.0598, 0.0637, 0.5362], ["H", "2a", 0.1252, 0.4625, 0.333], ["H", "2a", 0.1653, 0.7192, 0.7697], ["H", "2a", 0.1995, 0.4439, 0.5841], ["H", "2a", 0.3062, 0.1413, 0.944], ["H", "2a", 0.3163, 0.106, 0.1896], ["H", "2a", 0.3628, 0.9027, 0.5999], ["H", "2a", 0.3778, 0.4458, 0.9204], ["H", "2a", 0.3845, 0.6038, 0.3128], ["H", "2a", 0.411, 0.3531, 0.6035], ["H", "2a", 0.4407, 0.5762, 0.7273], ["O", "2a", 0.1938, 0.8615, 0.0034], ["O", "2a", 0.2563, 0.4676, 0.1295], ["O", "2a", 0.2946, 0.1624, 0.4138], ["O", "2a", 0.3546, 0.9615, 0.7388], ["O", "2a", 0.381, 0.814, 0.5177], ["N", "2a", 0.3374, 0.9093, 0.1891], ["N", "2a", 0.3612, 0.2596, 0.8921], ["S", "2a", 0.2179, 0.7404, 0.1227]], "relaxed_in": "r²SCAN+rVV10", "starting_structure": "a measured one from the Crystallography Open Database"}, "values": {"r²SCAN_gap_without_the_coupling_eV": 4.19, "r²SCAN_gap_with_the_coupling_eV": 4.19, "valence_top_at": "near k = (0.5, 0.5, −0.33)", "conduction_bottom_at": "zone-boundary point k = (0.5, 0, 0)", "valence_spin_splitting_meV": 0, "conduction_spin_splitting_meV": 0, "conduction_spin_splitting_coefficient_α_eV_Å": "under 0.05"}, "ground_state": {"method": "r²SCAN+rVV10", "program": "dft", "energy_above_hull_meV_per_atom": 198, "magnetic_order": "none"}, "notes_on_the_results": {"notes": ["Without the coupling, neither edge is a threefold level that lies clear of the other bands, so no split-off energy is given.", "Spins at the valence edge: the band's two branches lie within 1 meV of each other. At the zone-boundary point k = (0.5, 0.5, −0.5) the level is fourfold, or nearly, so no one linear coefficient describes it.", "Spins at the conduction edge: the band's two branches lie within 1 meV of each other. Near the zone-boundary point k = (0.5, 0, 0) they have no splitting that is linear in k, or one with a coefficient under 0.05 eV Å.", "The remaining notes are on the crystal's structure and ground state.", "Its volume ends 5% smaller than in the measured structure from which it began. The calculation leaves out thermal and zero-point expansion."]}, "run_times": {"this_property": ["r²SCAN single point, 2 runs (60 atoms): 9 s (24 k-points) and 17 s (72 k-points) on 16 vCPUs (AMD EPYC).", "r²SCAN single point with band energies, 3 runs (60 atoms, 24 k-points): from 19 s (bands at 10 k-points) to 35 s (bands at 67 k-points) on 16 vCPUs, summing to 85 s.", "r²SCAN+SOC single point with band energies (60 atoms, 24 k-points, with a search for the band edges over many further k-points): 1.9 min on 16 vCPUs (AMD EPYC).", "Together these used 61 vCPU-minutes."]}}